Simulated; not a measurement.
{"formula": "RbOH·H2O", "space_group": "Cmc2_1", "property": "electric field gradients and quadrupole couplings", "method": {"name": "r²SCAN", "program": "dft", "known_error": "In our tests on 74 crystals, 83 quadrupole couplings of various elements lay typically 10% from the measured ones, and within 25% four times in five, though small ones can be far off."}, "notes": ["The gradients are for atoms at rest. Vzz is the tensor's principal value of largest size. A coupling is the size of eQVzz/h, for the isotope's tabulated quadrupole moment Q (Stone, IAEA, INDC(NDS)-0833, 2021). A site's number counts its element's sites in the structure's order.", "Our tests had no ²H. Where water or a CH₃, NH₃ or NH₄ group turns, a measured coupling is an average, and can be far smaller.", "The remaining notes are on the crystal's structure and ground state.", "The gap in r²SCAN is typically 20 to 30% too narrow, by our tests."], "caution": "Some of these results are doubtful; see the notes after them.", "values": {"sites": {"Rb": {"Vzz_1e21_V_per_m2": 1.73, "asymmetry": 0.13, "Vzz_axis": "at 35° to the line to its nearest atom, an H", "isotope": "87Rb", "quadrupole_coupling_size_MHz": 5.57, "highest_NQR_line_MHz": 2.8}, "O1": {"Vzz_1e21_V_per_m2": -10.5, "asymmetry": 0.9, "isotope": "17O", "quadrupole_coupling_size_MHz": 6.5, "highest_NQR_line_MHz": 1.75}, "O2": {"Vzz_1e21_V_per_m2": 12.7, "asymmetry": 0.16, "isotope": "17O", "quadrupole_coupling_size_MHz": 7.88, "highest_NQR_line_MHz": 2.35}, "H1": {"Vzz_1e21_V_per_m2": 4.22, "asymmetry": 0.02, "isotope": "2H", "quadrupole_coupling_size_MHz": 0.291, "highest_NQR_line_MHz": 0.22}, "H2": {"Vzz_1e21_V_per_m2": 2.17, "asymmetry": 0.16, "isotope": "2H", "quadrupole_coupling_size_MHz": 0.15, "highest_NQR_line_MHz": 0.119}}}, "structure": {"cell": {"a": 4.225, "b": 10.909, "c": 5.973}, "sites": [["Rb", "4a", 0, 0.1526, 0], ["O", "4a", 0, 0.1592, 0.4905], ["O", "4a", 0, 0.4666, 0.1015], ["H", "4a", 0, 0.4892, 0.2582], ["H", "8b", 0.1914, 0.1088, 0.5355]], "relaxed_in": "r²SCAN", "starting_structure": "a calculated one from the Materials Project"}, "ground_state": {"method": "r²SCAN", "program": "dft", "energy_above_hull_meV_per_atom": 0, "magnetic_order": "none"}, "notes_on_the_results": {"notes": ["Among the atoms of Rb, Vzz lies along 2 different directions.", "Where the asymmetry is near 1, Vzz's sign and axis say little."]}, "run_times": {"this_property": ["r²SCAN single point with electric field gradients (12 atoms, 300 k-points): 14 s on 4 vCPUs (AMD EPYC)."]}}